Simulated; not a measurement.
{"formula": "Fr5CuO2Se", "space_group": "P4/mmm", "property": "band gap", "method": {"name": "HSE06, without phonons or spin–orbit coupling, but for the values that name the coupling", "program": "dft", "known_error": "In our tests on 80 compounds of Cu or Ag, HSE06 missed the measured gap by 0.35 eV on average, and was usually too narrow."}, "notes": ["The change that spin–orbit coupling makes to the gap is from HSE06 made self-consistent with it.", "The remaining notes are on the crystal's structure and ground state.", "Nearly all the compounds of Fr from which the hull is built are copies of like elements' compounds, so a missing competing phase is likelier than usual.", "r²SCAN binds monovalent Cu in oxides too weakly against divalent Cu and the metal, by about 0.1 eV for each Cu atom in our test against measurement. So it makes Cu₂O unstable against CuO and Cu, though the real one is stable."], "structure": {"cell": {"a": 5.958, "c": 9.51}, "sites": [["Fr", "1a", 0, 0, 0], ["Fr", "4i", 0, 0.5, 0.2668], ["Cu", "1b", 0, 0, 0.5], ["O", "2g", 0, 0, 0.3127], ["Se", "1c", 0.5, 0.5, 0]], "relaxed_in": "r²SCAN+rVV10", "starting_structure": "a guess, made by putting other elements into another crystal's structure, with its cell estimated from like compounds, by learned potentials and a fit to DFT's volumes"}, "values": {"band_gap_eV": 1.53, "gap_type": "indirect, but nearly direct", "valence_top_at": "Z", "conduction_bottom_at": "Γ", "least_direct_gap_eV": 1.55, "least_direct_gap_at": "Γ", "band_gap_with_spin_orbit_eV": 1.53, "least_direct_gap_with_spin_orbit_eV": 1.56}, "ground_state": {"method": "r²SCAN+rVV10", "program": "dft", "energy_above_hull_meV_per_atom": 12, "band_gap_eV": 0.46, "band_gap_with_spin_orbit_eV": 0.47, "magnetic_order": "none"}, "run_times": {"this_property": ["HSE06 single point with band energies (9 atoms, 75 k-points, bands at 4 k-points): 30 s on 32 vCPUs (Intel Xeon).", "HSE06 single point (9 atoms, 18 k-points): 11 s on 16 vCPUs (AMD EPYC).", "HSE06+SOC single point (9 atoms, 18 k-points): 32 min on 32 vCPUs (Intel Xeon).", "Together these used 17 vCPU-hours."]}}